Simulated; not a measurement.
{"formula": "TiVI6", "space_group": "P-31m", "property": "magnetocrystalline anisotropy and orbital moments", "method": {"name": "r²SCAN with spin–orbit coupling, in the projected form, by second variation", "program": "dft", "known_error": "Our tests hardly cover such a crystal, and so don't give its error. r²SCAN has no unique form for spins that can tilt. On 60 random magnets with small cells, in the DFT code but with older PAW data and coarser k-meshes, the spin–orbit part in its multicollinear form, which we trust less, differed from the projected form's by a median of 21%, and had the other sign for 6. In the projected form, second variation came within 10% of self-consistent runs for 56 of the 58 of those that had both."}, "notes": ["In the calculated order, spins are opposed in all of the V–V pairs at 6.62 Å and in none at 7.09 Å. The real crystal's pattern can be another.", "Spin–orbit coupling is added to the collinear state by second variation. In r²SCAN the spin moments within atomic spheres are V ±2.40 μB. This calculation leaves out the U, so its moments and gap differ from the ground state's. Without spin–orbit coupling, and on a rough k-mesh, the gap is about 0.7 eV.", "The anisotropy is for 0 K, and includes the dipolar energy. We haven't tested the orbital moments against measurements.", "The remaining notes are on the crystal's structure and ground state.", "In our tests on five chlorides and bromides, the gap in r²SCAN with a U was up to 1.5 eV too narrow.", "r²SCAN+U+rVV10 can choose the wrong magnetic order, or give one to a crystal that really has none."], "caution": "Some of these results are doubtful; see the notes after them.", "structure": {"cell": {"a": 7.094, "c": 6.616}, "sites": [["Ti", "1a", 0, 0, 0], ["V", "1b", 0, 0, 0.5], ["I", "6k", 0.3161, 0, 0.2442]], "relaxed_in": "r²SCAN+U+rVV10 (U = 1.4 eV on Ti and 1 eV on V)", "starting_structure": "a calculated one, made by putting other elements into a structure from the Materials Project or the Crystallography Open Database and relaxing it with the learned potential PET-OMat"}, "values": {"anisotropy_constant_MJ_per_m3": -0.017, "anisotropy_energy_meV_per_magnetic_atom": -0.03, "easy_plane_at_right_angles_to": "c", "direction_is_clear_of_the_known_error": false, "orbital_moments_μB": {"spins along c": {"V": 0.018, "I": 0.001}, "spins along [1 −1 0]": {"V": 0.007, "I": 0.006}}}, "ground_state": {"method": "r²SCAN+U+rVV10", "program": "dft", "energy_above_hull_meV_per_atom": 11, "magnetic_order": "antiferromagnetic"}, "notes_on_the_results": {"notes": ["These values may be far off, even in sign, since it is an insulator whose V has 2 of one spin's d orbitals, and none of the other's, over 80% full.", "The spins come out lying in the plane at right angles to c. Along c they cost 0.0300 meV per magnetic atom more, so K = −0.0167 MJ/m³, to within about 0.0019 from the k-points and their smearing. K is less than semilocal functionals usually miss by in an insulator, so which direction is easier isn't settled.", "In meV per magnetic atom, the energy along [1 −1 0] less that along c is made of −0.0219 from spin–orbit coupling in second variation and −0.0081 from the dipolar fields between the atoms (without a sample's shape). Half the change in each element's spin–orbit energy is Ti +0.0679, V −0.0322, I −0.0603. That splits what two elements cause together equally between them, and would add up to the first part if second order were exact.", "Orbital moments are means over a site's atoms, projected on orthogonalised (Löwdin) atomic orbitals, in second variation, and positive where parallel to the atom's spin.", "The elements' parts nearly cancel, so second variation may be far off a self-consistent result.", "The dipolar part is summed over the spin density of the run without spin–orbit coupling. It leaves out each atom's field on itself, taking an atom to be all the points that lie nearest to it. With touching spheres as the atoms, it would be −0.0088 meV per magnetic atom, in place of −0.0081.", "In its projected form, r²SCAN sees the spin density only along the direction that is being tested, so a tilt of the spins away from that direction has no exchange field.", "The finest k-mesh has 256 points, with a smearing of 0.05 eV. The directions are compared by their free energies at that smearing. The PAW data and the cutoff, of 429 eV, are the defaults of the DFT code."]}, "run_times": {"this_property": ["r²SCAN single point (16 atoms, 32 k-points, spin-polarised): 33 s on 8 vCPUs (Intel Xeon).", "NumPy and SciPy, dipolar sum over the spin density: 18 s on 8 vCPUs (Intel Xeon).", "r²SCAN single point with force-theorem magnetic anisotropy, continued from the converged state, 2 runs (16 atoms, 32 k-points, spin-polarised): 1.7 min and 3.6 min (256-point k-mesh for the non-self-consistent bands) on 8 vCPUs (Intel Xeon).", "Together these used 49 vCPU-minutes."]}}